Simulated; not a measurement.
{"formula": "Sr6MnO8", "space_group": "Fm-3m", "property": "magnetic ordering temperature, exchange couplings and magnons", "method": {"name": "r²SCAN+U (U = 1.7 eV on Mn) fit to collinear orders' energies, with a classical Monte Carlo", "program": "The DFT code and UppASD 6.0.2", "known_error": "On oxides and fluorides with a U it was mostly too low, and came within a quarter of the measured ordering temperature for 7 of 9 in our first test but only 1 of 11 in a second, where it gave 0.1 to 2 times the measured one, and it was far too high for a ferromagnetic iodide."}, "notes": ["The couplings are from the energies of collinear orders, with the relaxed crystal held. 4 runs were made, in cells of up to 30 atoms. The k-meshes have 25 to 36 points.", "The Curie–Weiss temperature is much rougher than an ordering temperature, and can have the wrong sign where couplings compete.", "A coupling's neighbours are the number of such pairs that an atom of its first site has, on average.", "With the same couplings, quantum spins S would have mean-field and Curie–Weiss temperatures (S + 1)/S times as large as these classical ones.", "With a U the couplings and magnons may still be too strong. Classical spins order too low, which can hide that in the temperature.", "The remaining notes are on the crystal's structure and ground state.", "In our tests on oxides, the gap in r²SCAN with a U missed measured ones by 0.5 eV on average, and was about as often too wide as too narrow.", "r²SCAN+U can choose the wrong magnetic order, or give one to a crystal that really has none."], "caution": "Some of these results are doubtful; see the notes after them.", "structure": {"cell": {"a": 9.996}, "sites": [["Sr", "24d", 0, 0.25, 0.25], ["Mn", "4a", 0, 0, 0], ["O", "8c", 0.25, 0.25, 0.25], ["O", "24e", 0.201, 0, 0]], "relaxed_in": "r²SCAN+U (U = 1.7 eV on Mn)", "starting_structure": "a guess, made by putting other elements into another crystal's structure, and relaxing or resizing it with learned potentials"}, "values": {"neel_temperature_K": null, "mean_field_temperature_K": 1.1, "curie_weiss_temperature_K": -3.2, "model_keeps_the_order": true, "magnon_bandwidth_meV": 0.36, "fastest_magnon_speed_km_per_s": 0.27, "mean_spins_with_what_they_induce_μB": {"Mn": 3.0}, "chief_couplings": [{"pair": "Mn–Mn", "distance_Å": 7.07, "neighbours": 12, "spins": "67% opposed", "J_meV": -0.07}]}, "ground_state": {"method": "r²SCAN+U", "program": "dft", "energy_above_hull_meV_per_atom": 98, "magnetic_order": "antiferromagnetic"}, "notes_on_the_results": {"notes": ["They are fitted to E = −Σ J e·e over pairs of unit vectors, so a positive J favours parallel spins. There is 1 coupling, out to 7.1 Å, which takes in those of longer bonds. The fit misses the energies by 0.01 meV per spin, where those energies span 0.54 meV per spin.", "All of one atom's couplings add up to: Mn +0.27 meV. In such a sum each counts as positive where it favours this order. In the model, parallel spins lie 0.54 meV per spin above this order, with the structure held.", "In the model this order is stable against every small turn, so no spiral, canting or other order lies lower.", "In a classical Monte Carlo (UppASD) it orders at 0.35 K, against 1.1 K in mean field. In two directions or three the order has next to no stiffness against a slow twist, since its couplings are weak there, or cancel. The Monte Carlo's figure then rests on what little holds the order together, and on the shape of the sample that was simulated, so it isn't given as a value. Whether and where the real crystal orders would also depend on quantum fluctuations and on the anisotropy, which is left out.", "The magnons are from linear spin-wave theory without anisotropy. The long waves' speed in the slowest direction couldn't be settled.", "The remaining notes are on the crystal's structure and ground state.", "The spins lie 7.1 Å or more apart and hardly couple, so they would be paramagnetic at all but the lowest temperatures."]}, "run_times": {"this_property": ["r²SCAN+U single point, 4 runs (30 atoms, spin-polarised): from 22 s (25 k-points) to 37 s (36 k-points) on 4 vCPUs (AMD EPYC), summing to 1.9 min.", "UppASD, classical Heisenberg Monte Carlo temperature scan with the model's ground state and spin waves (2 spins and 12 couplings per cell, supercells of some thousands of spins): 24 s on 16 vCPUs (AMD EPYC).", "Together these used 14 vCPU-minutes."]}}